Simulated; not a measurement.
{"formula": "TlBr", "space_group": "Pm-3m", "property": "the electronic permittivity and Born charges in a chosen functional, on the same structure", "method": {"name": "the electrons' response, starting from the crystal as relaxed in r²SCAN+rVV10", "program": "our DFT code", "settings": {"functional": "r2scan"}, "run_in": "r²SCAN", "as_run": ["Our DFT code calculated the response to a field by perturbation theory in r²SCAN, on the structure from r²SCAN+rVV10."], "by_quantity": ["birefringence: r²SCAN, on the structure from r²SCAN+rVV10, of the electrons alone, at long wavelengths; in size", "electronic permittivity: r²SCAN, on the structure from r²SCAN+rVV10", "refractive index: r²SCAN, on the structure from r²SCAN+rVV10, of the electrons alone, at long wavelengths"], "in_general": "Perturbation theory in the chosen functional, with no U, gives the electrons' response to a uniform field, with local fields and exchange and correlation. The structure and magnetic order stay the ground state's, so a difference between functionals is the electrons' alone. Against about 20 crystals' measurements, the mean permittivity in PBEsol was typically 10% high, in r²SCAN 4% high and in HSE06 2% off, more at narrow gaps. Our DFT code, or in a repeat VASP, gives the permittivity and the Born charges, and our own scripts impose the crystal's symmetry and the charges' sum rule, and take square roots for the indices."}, "notes": ["Our DFT code calculated the response to a field by perturbation theory in r²SCAN, on the structure from r²SCAN+rVV10."], "values": {"electronic_permittivity_in_r²SCAN": 5.67, "refractive_index_in_r²SCAN": 2.381, "birefringence_in_r²SCAN": 0}, "structure": {"cell": {"a": 3.946}, "sites": [["Tl", "1a", 0, 0, 0], ["Br", "1b", 0.5, 0.5, 0.5]], "relaxed_in": "r²SCAN+rVV10", "starting_structure": "a measured one from the Crystallography Open Database"}, "notes_on_the_results": {"notes": ["Electronic permittivity ε∞, with the ions held: 5.67. Well below the gap and above the vibrations, the mean gives a refractive index of 2.381.", "Born charges in e, as means over directions: Tl +2.12, Br −2.12."]}, "run_times": {"this_calculation": ["Our DFT code, r²SCAN single point (2 atoms, 256 k-points): 1 s on 4 vCPUs (Intel Xeon).", "Our DFT code, r²SCAN DFPT permittivity and Born charges with their ground state (2 atoms, 256 k-points, 256-point k-mesh for the field's response in a reduced basis): 18 s on 4 vCPUs (Intel Xeon).", "Together these used 76 vCPU-seconds."]}}